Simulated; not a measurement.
{"formula": "LiSrYS3", "space_group": "C2/m", "property": "relaxed structure and formation energy", "method": {"name": "r²SCAN", "program": "dft", "known_error": "On compounds other than oxides and halides in our tests, it missed measured formation enthalpies by 0.06 eV per atom and volumes by 1.6% on average. Its competing phases and elements may have used any of our builds. Put on one zero, their energies agreed within 0.13 meV per atom in nine of ten, but about one magnetic run in fifty ended in another state."}, "notes": ["A learned potential took the relaxation's first steps, and DFT finished it. No distortion of lower symmetry was looked for, except any that an order of spins or orbitals brings, so the crystal may be unstable against one.", "The hull is built from a list of measured and predicted phases of these elements, in the same method. Most of those were relaxed by a learned potential and then loosely by DFT, which in a few left the potential's cell as it was.", "In our tests the cohesive energies of 22 transition metals missed by 0.4 eV per atom on average, and a compound carries its elements' errors in proportion.", "A label such as S1 counts that element's sites, in the structure's order.", "Our list of phases has no other structure of this formula, so none was compared.", "The gap in r²SCAN is typically 20 to 30% too narrow, by our tests."], "values": {"formation_energy_eV_per_atom": -2.236, "energy_above_hull_meV_per_atom": 1, "cohesive_energy_eV_per_atom": 4.96, "band_gap_eV": 2.07, "gap_is_direct": false, "least_direct_gap_eV": 2.22, "density_g_per_cm3": 3.43, "volume_Å3_per_atom": 22.6, "magnetic_order": "none", "dimensions_of_bonding": 3, "is_polar": false, "nearest_neighbours_Å": {"Li–S": 2.49, "Y–S": 2.71, "Sr–S": 2.96}, "neighbours": {"Li": "5 S at 2.49 to 2.86 Å [distorted LiS₅ trigonal bipyramid]", "Sr": "7 S at 2.96 to 3.15 Å", "Y": "6 S at 2.71 to 2.76 Å [YS₆ octahedron, angles 86 to 94°]", "S1": "2 Li at 2.49 Å (180° apart) and 4 Sr at 2.96 Å", "S2": "4 Li at 2.59 Å and 2 Y at 2.72 Å", "S3": "3 Y (2 at 2.75 and 1 at 2.76 Å), 1 Li at 2.79 Å and 2 Sr at 3.09 Å", "S4": "2 Y at 2.71 Å, 1 Li at 2.86 Å and 3 Sr (2 at 3.08 and 1 at 3.15 Å)"}, "shortest_distances_of_other_pairs_Å": {"Li–Li": 3.33, "Li–Y": 3.72, "Li–Sr": 3.85, "Sr–Sr": 3.97, "Y–Y": 3.97}, "lowest_mixture_of_other_formulas": [{"formula": "LiYS2", "space_group": "R-3m", "share_of_atoms": 0.667, "formation_energy_eV_per_atom": -2.123, "structure_is_from": "the Materials Project"}, {"formula": "SrS", "space_group": "Fm-3m", "share_of_atoms": 0.333, "formation_energy_eV_per_atom": -2.464, "structure_is_from": "the Materials Project"}], "energy_above_that_mixture_meV_per_atom": 1}, "structure": {"cell": {"a": 16.955, "b": 3.966, "c": 8.319, "beta": 104.23}, "sites": [["Li", "4i", 0.0014, 0, 0.7009], ["Sr", "4i", 0.3661, 0, 0.9349], ["Y", "4i", 0.3346, 0, 0.4122], ["S", "2a", 0, 0, 0], ["S", "2d", 0, 0.5, 0.5], ["S", "4i", 0.1676, 0, 0.3593], ["S", "4i", 0.1747, 0, 0.8141]], "relaxed_in": "r²SCAN", "before_relaxation": {"source": "a calculated one, made by putting other elements into a structure from the Materials Project or the Crystallography Open Database and relaxing it with the learned potential PET-OMat", "space_group": "C2/m", "cell": {"a": 16.998, "b": 3.974, "c": 8.338, "beta": 104.16}, "sites": [["Li", "4i", 0.0028, 0, 0.7008], ["Sr", "4i", 0.3661, 0, 0.934], ["Y", "4i", 0.3348, 0, 0.413], ["S", "2a", 0, 0, 0], ["S", "2d", 0, 0.5, 0.5], ["S", "4i", 0.1678, 0, 0.3592], ["S", "4i", 0.1744, 0, 0.8131]]}}, "notes_on_the_results": {"notes": ["Through its 5 S, Li shares edges with 1 Li, 4 Sr and 4 Y, and corners with 5 Li (Li–S–Li 100 to 180°), 1 Sr and 1 Y. Through its 7 S, Sr shares faces with 2 Sr, edges with 4 Li, 3 Sr and 4 Y, and corners with 1 Li, 2 Sr and 4 Y. Through its 6 S, Y shares edges with 4 Li, 4 Sr and 4 Y, and corners with 1 Li, 4 Sr and 1 Y (Y–S–Y 180°).", "The formation energy is relative to bcc Li, fcc Sr (ferromagnetic in r²SCAN, unlike the real metal; the moments lower that metal by about 8 meV per Sr atom), hcp Y (ferromagnetic in r²SCAN, unlike the real metal; the moments lower that metal by about 40 meV per Y atom) and orthorhombic S₈.", "No moments survive from a start with parallel spins.", "The band gap is indirect, from the zone-boundary point k = (1, 0, −0.5) to the zone-boundary point k = (1, 0, 0). The least direct gap lies at the zone-boundary point k = (1, 0, 0). Here k is in the reciprocal axes of the conventional cell."]}, "run_times": {"relaxation_and_ground_state": ["The learned potential PET-MAD, first guess at the structure, which DFT may not use (12 atoms): 11 s on 4 vCPUs (AMD EPYC).", "r²SCAN single point, 2 runs (12 atoms): 8 s (36 k-points, spin-polarised) and 12 s (160 k-points) on 4 vCPUs.", "r²SCAN relaxation (12 atoms, 36 k-points, 5 steps): 20 s on 4 vCPUs (Intel Xeon Platinum 8488C).", "r²SCAN single point with band energies, 2 runs (12 atoms, 36 k-points): 6 s (bands at 15 k-points) and 15 s (bands at 60 k-points) on 4 vCPUs (Intel Xeon 6975P-C).", "Together these used 4.8 vCPU-minutes."]}}